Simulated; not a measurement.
{"formula": "Cr2NiIr9", "space_group": "P4/mmm", "property": "magnetic moments under pressure", "method": {"name": "r²SCAN, from cells of slightly less and more volume with the shape and atoms relaxed, at 0 K", "program": "dft", "known_error": "In our tests of r²SCAN on three strongly magnetic metals, the net moment's fall with pressure was within 12% of the measured one in two of them, but three times too small in YFe₂, and in 29 crystals whose d ln m/d ln V was 1 or more, another meta-GGA found no magnetic order in half, and typically differed by a factor of two in the rest."}, "notes": ["The values leave out spin–orbit coupling.", "The remaining notes are on the crystal's structure and ground state.", "r²SCAN puts the magnetic metals Cr, Fe and Co too low in energy beside many of their compounds, so one that has been made can seem unstable, most of all where that element is among its competing phases.", "r²SCAN can give a metal moments that are too large, or that the real one lacks, and can choose the wrong order."], "values": {"log_moment_slope_with_log_volume": 3.03, "hydrostatic_bulk_modulus_GPa": 311}, "structure": {"cell": {"a": 3.795, "c": 11.395}, "sites": [["Cr", "2g", 0, 0, 0.33], ["Ni", "1a", 0, 0, 0], ["Ir", "1c", 0.5, 0.5, 0], ["Ir", "2e", 0, 0.5, 0.5], ["Ir", "2h", 0.5, 0.5, 0.3337], ["Ir", "4i", 0, 0.5, 0.1673]], "relaxed_in": "r²SCAN", "starting_structure": "a calculated one from the Alexandria database"}, "ground_state": {"method": "r²SCAN", "program": "dft", "energy_above_hull_meV_per_atom": 28, "magnetic_order": "ferrimagnetic"}, "notes_on_the_results": {"notes": ["With 2% less and more volume (steps of 0.02 in ln V), and the shape and atoms relaxed, in the same magnetic order, the pressure changes by +6.55 and −5.90 GPa, which is a bulk modulus of 311 GPa. Each 1% of volume changes a by 0.34% and c by 0.32%.", "The integral of the spin density's size, which is 0.70 μB per atom, changes by −6.05% when squeezed and by +6.08% when stretched, so d ln m/d ln V is 3.03. The net moment changes by +0.043 and −0.055 μB per formula unit."]}, "run_times": {"this_property": ["r²SCAN relaxation in a fixed cell, 5 runs (12 atoms, 486 k-points, spin-polarised): from 13 s to 49 s (both of those: 3 steps) on 16 vCPUs, summing to 2.7 min."]}}